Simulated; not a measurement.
{"formula": "MgHg2Te3", "space_group": "Cmc2_1", "property": "relaxed structure and formation energy", "method": {"name": "r²SCAN+rVV10", "program": "dft", "known_error": "On compounds with a large volume per atom in our tests, it missed measured formation enthalpies by 0.06 eV per atom and volumes by 1.7% on average. Its competing phases and elements may have used any of our builds. Put on one zero, their energies agreed within 0.13 meV per atom in nine of ten, but about one magnetic run in fifty ended in another state."}, "notes": ["A learned potential took the relaxation's first steps, and DFT finished it. No distortion of lower symmetry was looked for, except any that an order of spins or orbitals brings, so the crystal may be unstable against one.", "The values with spin–orbit coupling rest on a further run, with no atom moved. All the others leave it out.", "The hull is built from a list of measured and predicted phases of these elements, in the same method. Most of those were relaxed by a learned potential and then loosely by DFT, which in a few left the potential's cell as it was.", "A label such as Te1 counts that element's sites, in the structure's order.", "The formation energy is relative to hcp Mg, solid Hg and trigonal Te.", "Without spin–orbit coupling, a narrow gap in r²SCAN+rVV10 of a compound of Sb, Te, Hg or Tl can be too wide as well as too narrow.", "With spin–orbit coupling a gap in r²SCAN+rVV10 is usually too narrow, so it needn't be nearer the real one than the gap without."], "values": {"formation_energy_eV_per_atom": -0.433, "energy_above_hull_meV_per_atom": 18, "cohesive_energy_eV_per_atom": 2.23, "band_gap_eV": 0.75, "gap_is_direct": true, "least_direct_gap_eV": 0.75, "density_g_per_cm3": 6.53, "volume_Å3_per_atom": 34.28, "magnetic_order": "none", "formation_energy_with_spin_orbit_eV_per_atom": -0.44, "band_gap_with_spin_orbit_eV": 0.5, "least_direct_gap_with_spin_orbit_eV": 0.5, "dimensions_of_bonding": 3, "is_polar": true, "nearest_neighbours_Å": {"Mg–Te": 2.78, "Hg–Te": 2.82}, "neighbours": {"Mg": "4 Te at 2.78 Å [MgTe₄ tetrahedron]", "Hg": "4 Te (1 at 2.82, 2 at 2.83 and 1 at 2.84 Å) [HgTe₄ tetrahedron]", "Te1": "2 Mg at 2.78 Å and 2 Hg at 2.84 Å", "Te2": "1 Mg at 2.78 Å and 3 Hg (1 at 2.82 and 2 at 2.83 Å)"}, "lowest_mixture_of_other_formulas": [{"formula": "HgTe", "space_group": "F-43m", "share_of_atoms": 0.667, "formation_energy_eV_per_atom": -0.161, "structure_is_from": "the Materials Project"}, {"formula": "MgTe", "space_group": "P6_3mc", "share_of_atoms": 0.333, "formation_energy_eV_per_atom": -1.029, "structure_is_from": "the Materials Project"}], "energy_above_that_mixture_meV_per_atom": 18}, "structure": {"cell": {"a": 13.738, "b": 7.936, "c": 7.547}, "sites": [["Mg", "4a", 0, 0.1654, 0], ["Hg", "8b", 0.167, 0.3314, 0.4991], ["Te", "4a", 0, 0.1616, 0.3684], ["Te", "8b", 0.1642, 0.3326, 0.8743]], "relaxed_in": "r²SCAN+rVV10", "before_relaxation": {"source": "a calculated one from the Open Quantum Materials Database", "space_group": "Cmc2_1", "cell": {"a": 13.967, "b": 8.018, "c": 7.64}, "sites": [["Mg", "4a", 0, 0.1614, 0], ["Hg", "8b", 0.1648, 0.3402, 0.4996], ["Te", "4a", 0, 0.1653, 0.3681], ["Te", "8b", 0.1648, 0.3245, 0.8753]]}}, "notes_on_the_results": {"notes": ["Through its 4 Te, Mg shares corners with 2 Mg (Mg–Te–Mg 112°) and 10 Hg. Through its 4 Te, Hg shares corners with 5 Mg and 7 Hg (Hg–Te–Hg 108 to 110°).", "Another structure of this formula, one from OQMD in space group Cc, lies 4 meV per atom below the crystal, which counts as a tie, and has nearly the same volume.", "No moments survive from a start with parallel spins.", "The band gap is direct, at Γ."]}, "run_times": {"relaxation_and_ground_state": ["The learned potential PET-MAD, first guess at the structure, which DFT may not use (12 atoms): 14 s on 4 vCPUs (AMD EPYC).", "r²SCAN+rVV10 single point, 4 runs (12 atoms): from 17 s (36 k-points) to 32 s (128 k-points) on 4 vCPUs (AMD EPYC), summing to 1.7 min.", "r²SCAN+rVV10 relaxation (12 atoms, 48 k-points, 5 steps): 12 s on 16 vCPUs (AMD EPYC).", "r²SCAN+rVV10 single point with band energies (12 atoms, 60 k-points, bands at 70 k-points): 21 s on 16 vCPUs (AMD EPYC).", "r²SCAN+rVV10 single point with band energies (12 atoms, 60 k-points, bands at 4 k-points): 24 s on 4 vCPUs (AMD EPYC).", "r²SCAN+rVV10+SOC single point with band energies, 2 runs (12 atoms, 36 k-points): 26 s (bands at 10 k-points) and 37 s (with a search for the band edges over many further k-points) on 16 vCPUs (AMD EPYC).", "Together these used 35 vCPU-minutes."]}}